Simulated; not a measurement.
{"formula": "Cs2HgSe2", "space_group": "Pbam", "property": "spin–orbit splittings at the band edges", "method": {"name": "r²SCAN with spin–orbit coupling", "program": "dft", "known_error": "In our tests on 11 semiconductors with no atom heavier than tellurium, r²SCAN's split-off energies were typically 5% under the measured ones (in Carrier and Wei, arXiv:cond-mat/0403409), while its gaps are usually too narrow, and its spin splittings have had only one test against measurement (Sakano et al., arXiv:1205.3005)."}, "notes": ["The bands, and so the gap, were made self-consistent with spin–orbit coupling, with no atom moved.", "The crystal has an inversion, which with time reversal keeps every level twofold, so no band's spins are split.", "Coordinates of k are in the reciprocal axes of the conventional cell.", "The remaining notes are on the crystal's structure and ground state.", "The gap in r²SCAN+rVV10 is typically 20 to 30% too narrow, by our tests."], "values": {"r²SCAN_gap_without_the_coupling_eV": 2.31, "r²SCAN_gap_with_the_coupling_eV": 2.22, "valence_top_at": "near k = (0.5, 0, 0.04)", "conduction_bottom_at": "Γ", "valence_spin_splitting_meV": 0, "valence_spin_splitting_coefficient_α_eV_Å": 0, "conduction_spin_splitting_meV": 0, "conduction_spin_splitting_coefficient_α_eV_Å": 0}, "measured": ["Measured: band gap 2.9 eV (powder, diffuse reflectance).", "Measured: optical gap 3.0 eV (at an unstated temperature, by diffuse reflectance, on a powder)."], "structure": {"cell": {"a": 8.221, "b": 10.265, "c": 4.734}, "sites": [["Cs", "4g", 0.1057, 0.3314, 0], ["Hg", "2b", 0, 0, 0.5], ["Se", "4h", 0.2282, 0.5933, 0.5]], "relaxed_in": "r²SCAN+rVV10", "starting_structure": "a measured one from the Crystallography Open Database"}, "ground_state": {"method": "r²SCAN+rVV10", "program": "dft", "energy_above_hull_meV_per_atom": 0, "magnetic_order": "none"}, "notes_on_the_results": {"notes": ["Without the coupling, neither edge is a threefold level that lies clear of the other bands, so no split-off energy is given."]}, "run_times": {"this_property": ["r²SCAN single point, 2 runs (10 atoms): 19 s (45 k-points) and 20 s (96 k-points) on 4 vCPUs (AMD EPYC).", "r²SCAN single point with band energies (10 atoms, 45 k-points, bands at 54 k-points): 10 s on 16 vCPUs (AMD EPYC).", "r²SCAN single point with band energies, 2 runs (10 atoms, 45 k-points): 16 s (bands at 16 k-points) and 19 s (bands at 7 k-points) on 4 vCPUs (AMD EPYC).", "r²SCAN+SOC single point with band energies (10 atoms, 45 k-points, with a search for the band edges over many further k-points): 29 s on 16 vCPUs (AMD EPYC).", "Together these used 15 vCPU-minutes."]}}